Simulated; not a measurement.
{"material": "amorphous Al₀.₈In₀.₂O₁.₅ on GaN", "family": "amorphous insulators on GaN and silicon carbide", "design": {"channel": "GaN", "host": "Al", "guest": "In", "share": 0.2, "nitrogen": 0}, "what": "one periodic stack of amorphous Al₀.₈In₀.₂O₁.₅ and GaN(0001), with two interfaces", "formula": "Al40Ga120In10H18N120O84", "method": "Quenched from the melt with the learned potential PET-MAD, and partly relaxed in r²SCAN with the channel's inner planes held. The barriers use this stack's line-up, HSE06 edges for the channel, and dielectric-dependent PBE0 edges for the vibrating glass. The channel is two mirrored halves, whose backs are capped with hydrogen and face each other across a gap.", "check_against_measurements": {"summary": "Barriers for holes were compared with 18 photoemission values from three groups, mostly of simple oxides on GaN. A change of insulator within one group's values was 0.63 eV off, against 1.03 eV for predicting no change, but among the metal oxides alone it was hardly better than predicting no change. Barriers for electrons failed the same check (1.6 eV off, no better than no change), and oxynitrides, the interface's own dipole and the other properties are unchecked.", "properties": {"barrier for holes": {"bar": "missed, with an error in a change of 0.63 eV, where 0.5 was allowed and predicting no change gives 1.03", "least_change_taken_as_resolved": "0.65 eV"}}, "failed": {"barrier for electrons": "an error in a change of 1.63 eV, against a bar of 0.50 and 1.60 for predicting no change"}}, "known_limit": "Against 12 measured cases on GaN and SiC, ten of this method's conduction edges were within about 0.8 eV, as often high as low. MgO's was about 3 eV too low, and that of an oxide of Al and Ti 1.5 eV too high. So a change in the barrier for electrons between insulators was no better than predicting none.", "caveats": ["By our own rule, a cell is partly crystallised if its cations' strongest Bragg peak is over half a perfect crystal's. Glassy ones have 0.15 to 0.4 of it, and some lie between.", "The hybrid's gaps of these glasses can miss those of real films by about 2 eV either way. Silica's is 9.9 eV against a measured 8.9 (Afanas'ev and Stesmans, 2000), and MgO's barriers on GaN are 2.3 eV for holes and 0.1 for electrons, against a measured 1.2 and 2.8 (Supardan and colleagues, 2019)."], "against_photoemission": "This very pair wasn't compared. In the check's Al₂O₃ on GaN, the insulator's conduction edge over the channel's valence edge is 0.13 eV above the median of 3 series of measurements (whose values span 0.8 eV), and the barrier for holes is within 0.1 eV of the median of 2 series of measurements (whose values span 0.8 eV). This design may miss by another amount.", "quench_ps": 13.8, "partly_crystallised": false, "strongest_bragg_peak_of_the_cations": 0.197, "barriers_ev": {"electrons": 1.376, "holes": 1.045}, "r2scan_gap_at_one_k_point_ev": 2.027, "largest_force_left_ev_angstrom": 0.072, "structure_from_learned_potential": {"lattice_angstrom": [[9.567, 5.524, 0.0], [-9.567, 5.524, 0.0], [0.0, 0.0, 45.542]], "sites_fractional": [["Ga", 0.0053, 0.5024, 0.6146], ["Ga", 0.1687, 0.8299, 0.6184], ["Ga", 0.9969, 0.9932, 0.6156], ["Ga", 0.1636, 0.3284, 0.6161], ["Ga", 0.3336, 0.667, 0.6138], ["Ga", 0.328, 0.1607, 0.6154], ["Ga", 0.4893, 0.4918, 0.6163], ["Ga", 0.6665, 0.8285, 0.617], ["Ga", 0.4993, 0.002, 0.616], ["Ga", 0.6653, 0.3337, 0.6151], ["Ga", 0.8294, 0.6654, 0.6145], ["Ga", 0.826, 0.1615, 0.6177], ["N", 0.1672, 0.6678, 0.6009], ["N", 0.3306, 0.9957, 0.6021], ["N", 0.1624, 0.1612, 0.6014], ["N", 0.3275, 0.4962, 0.6013], ["N", 0.5037, 0.8365, 0.6025], ["N", 0.4957, 0.328, 0.602], ["N", 0.6593, 0.6586, 0.6017], ["N", 0.8305, 0.9981, 0.6024], ["N", 0.6663, 0.1673, 0.602], ["N", 0.8358, 0.5003, 0.6015], ["N", 0.0022, 0.8289, 0.6024], ["N", 0.9952, 0.3289, 0.6035], ["Ga", 0.1667, 0.6676, 0.5586], ["Ga", 0.3326, 0.999, 0.5593], ["Ga", 0.1661, 0.1658, 0.5589], ["Ga", 0.3327, 0.4992, 0.5588], ["Ga", 0.5014, 0.8344, 0.5593], ["Ga", 0.4994, 0.3328, 0.5591], ["Ga", 0.6653, 0.6655, 0.559], ["Ga", 0.8328, 0.9999, 0.5595], ["Ga", 0.6671, 0.1667, 0.5591], ["Ga", 0.8338, 0.5002, 0.5588], ["Ga", 0.0012, 0.833, 0.5593], ["Ga", 0.9992, 0.3322, 0.5596], ["N", 0.0, 0.5, 0.545], ["N", 0.1667, 0.8333, 0.545], ["N", 0.0, 0.0, 0.545], ["N", 0.1667, 0.3333, 0.545], ["N", 0.3333, 0.6667, 0.545], ["N", 0.3333, 0.1667, 0.545], ["N", 0.5, 0.5, 0.545], ["N", 0.6667, 0.8333, 0.545], ["N", 0.5, 0.0, 0.545], ["N", 0.6667, 0.3333, 0.545], ["N", 0.8333, 0.6667, 0.545], ["N", 0.8333, 0.1667, 0.545], ["Ga", 0.0, 0.5, 0.502], ["Ga", 0.1667, 0.8333, 0.502], ["Ga", 0.0, 0.0, 0.502], ["Ga", 0.1667, 0.3333, 0.502], ["Ga", 0.3333, 0.6667, 0.502], ["Ga", 0.3333, 0.1667, 0.502], ["Ga", 0.5, 0.5, 0.502], ["Ga", 0.6667, 0.8333, 0.502], ["Ga", 0.5, 0.0, 0.502], ["Ga", 0.6667, 0.3333, 0.502], ["Ga", 0.8333, 0.6667, 0.502], ["Ga", 0.8333, 0.1667, 0.502], ["N", 0.1667, 0.6667, 0.488], ["N", 0.3333, 1.0, 0.488], ["N", 0.1667, 0.1667, 0.488], ["N", 0.3333, 0.5, 0.488], ["N", 0.5, 0.8333, 0.488], ["N", 0.5, 0.3333, 0.488], ["N", 0.6667, 0.6667, 0.488], ["N", 0.8333, 1.0, 0.488], ["N", 0.6667, 0.1667, 0.488], ["N", 0.8333, 0.5, 0.488], ["N", 0.0, 0.8333, 0.488], ["N", 1.0, 0.3333, 0.488], ["Ga", 0.1667, 0.6667, 0.445], ["Ga", 0.3333, 1.0, 0.445], ["Ga", 0.1667, 0.1667, 0.445], ["Ga", 0.3333, 0.5, 0.445], ["Ga", 0.5, 0.8333, 0.445], ["Ga", 0.5, 0.3333, 0.445], ["Ga", 0.6667, 0.6667, 0.445], ["Ga", 0.8333, 1.0, 0.445], ["Ga", 0.6667, 0.1667, 0.445], ["Ga", 0.8333, 0.5, 0.445], ["Ga", 0.0, 0.8333, 0.445], ["Ga", 1.0, 0.3333, 0.445], ["N", 0.0, 0.5, 0.4309], ["N", 0.1667, 0.8333, 0.4309], ["N", 0.0, 0.0, 0.4309], ["N", 0.1667, 0.3333, 0.4309], ["N", 0.3333, 0.6667, 0.4309], ["N", 0.3333, 0.1667, 0.4309], ["N", 0.5, 0.5, 0.4309], ["N", 0.6667, 0.8333, 0.4309], ["N", 0.5, 0.0, 0.4309], ["N", 0.6667, 0.3333, 0.4309], ["N", 0.8333, 0.6667, 0.4309], ["N", 0.8333, 0.1667, 0.4309], ["Ga", 0.0, 0.5, 0.388], ["Ga", 0.1667, 0.8333, 0.388], ["Ga", 0.0, 0.0, 0.388], ["Ga", 0.1667, 0.3333, 0.388], ["Ga", 0.3333, 0.6667, 0.388], ["Ga", 0.3333, 0.1667, 0.388], ["Ga", 0.5, 0.5, 0.388], ["Ga", 0.6667, 0.8333, 0.388], ["Ga", 0.5, 0.0, 0.388], ["Ga", 0.6667, 0.3333, 0.388], ["Ga", 0.8333, 0.6667, 0.388], ["Ga", 0.8333, 0.1667, 0.388], ["N", 0.1667, 0.6667, 0.3739], ["N", 0.3333, 1.0, 0.3739], ["N", 0.1667, 0.1667, 0.3739], ["N", 0.3333, 0.5, 0.3739], ["N", 0.5, 0.8333, 0.3739], ["N", 0.5, 0.3333, 0.3739], ["N", 0.6667, 0.6667, 0.3739], ["N", 0.8333, 1.0, 0.3739], ["N", 0.6667, 0.1667, 0.3739], ["N", 0.8333, 0.5, 0.3739], ["N", 0.0, 0.8333, 0.3739], ["N", 1.0, 0.3333, 0.3739], ["H", 0.3333, 1.0, 0.3515], ["H", 0.1667, 0.1667, 0.3515], ["H", 0.3333, 0.5, 0.3515], ["H", 0.5, 0.8333, 0.3515], ["H", 0.6667, 0.6667, 0.3515], ["H", 0.6667, 0.1667, 0.3515], ["H", 0.8333, 0.5, 0.3515], ["H", 0.0, 0.8333, 0.3515], ["H", 1.0, 0.3333, 0.3515], ["Ga", 0.0035, 0.4943, 0.0009], ["Ga", 0.1703, 0.8371, 0.9999], ["Ga", 0.0007, 0.9959, 0.0033], ["Ga", 0.1699, 0.3279, 0.0003], ["Ga", 0.3314, 0.6624, 0.9972], ["Ga", 0.337, 0.1686, 0.0023], ["Ga", 0.5044, 0.5025, 0.9997], ["Ga", 0.6696, 0.8272, 0.9988], ["Ga", 0.4958, 0.9899, 0.0013], ["Ga", 0.6687, 0.3221, 0.0024], ["Ga", 0.8419, 0.6593, 0.0001], ["Ga", 0.8311, 0.1585, 0.0007], ["N", 0.1692, 0.6685, 0.0134], ["N", 0.3352, 0.0, 0.0151], ["N", 0.1669, 0.1635, 0.0159], ["N", 0.3361, 0.5001, 0.0135], ["N", 0.5008, 0.8236, 0.013], ["N", 0.5056, 0.3357, 0.0139], ["N", 0.6748, 0.6646, 0.0134], ["N", 0.8319, 0.993, 0.0145], ["N", 0.6646, 0.155, 0.0155], ["N", 0.835, 0.4899, 0.0152], ["N", 0.0026, 0.8293, 0.0146], ["N", 0.0, 0.3249, 0.0139], ["Ga", 0.1677, 0.6675, 0.0565], ["Ga", 0.3334, 0.9998, 0.0575], ["Ga", 0.1667, 0.167, 0.058], ["Ga", 0.334, 0.5008, 0.0565], ["Ga", 0.5, 0.8312, 0.0564], ["Ga", 0.5009, 0.3344, 0.0571], ["Ga", 0.6681, 0.6668, 0.0565], ["Ga", 0.8324, 0.9988, 0.0573], ["Ga", 0.6665, 0.165, 0.0577], ["Ga", 0.8339, 0.499, 0.0575], ["Ga", 0.0005, 0.8322, 0.0574], ["Ga", 1.0, 0.3321, 0.0569], ["N", 0.0, 0.5, 0.0711], ["N", 0.1667, 0.8333, 0.0711], ["N", 0.0, 0.0, 0.0711], ["N", 0.1667, 0.3333, 0.0711], ["N", 0.3333, 0.6667, 0.0711], ["N", 0.3333, 0.1667, 0.0711], ["N", 0.5, 0.5, 0.0711], ["N", 0.6667, 0.8333, 0.0711], ["N", 0.5, 0.0, 0.0711], ["N", 0.6667, 0.3333, 0.0711], ["N", 0.8333, 0.6667, 0.0711], ["N", 0.8333, 0.1667, 0.0711], ["Ga", 0.0, 0.5, 0.1141], ["Ga", 0.1667, 0.8333, 0.1141], ["Ga", 0.0, 0.0, 0.1141], ["Ga", 0.1667, 0.3333, 0.1141], ["Ga", 0.3333, 0.6667, 0.1141], ["Ga", 0.3333, 0.1667, 0.1141], ["Ga", 0.5, 0.5, 0.1141], ["Ga", 0.6667, 0.8333, 0.1141], ["Ga", 0.5, 0.0, 0.1141], ["Ga", 0.6667, 0.3333, 0.1141], ["Ga", 0.8333, 0.6667, 0.1141], ["Ga", 0.8333, 0.1667, 0.1141], ["N", 0.1667, 0.6667, 0.1281], ["N", 0.3333, 1.0, 0.1281], ["N", 0.1667, 0.1667, 0.1281], ["N", 0.3333, 0.5, 0.1281], ["N", 0.5, 0.8333, 0.1281], ["N", 0.5, 0.3333, 0.1281], ["N", 0.6667, 0.6667, 0.1281], ["N", 0.8333, 1.0, 0.1281], ["N", 0.6667, 0.1667, 0.1281], ["N", 0.8333, 0.5, 0.1281], ["N", 0.0, 0.8333, 0.1281], ["N", 1.0, 0.3333, 0.1281], ["Ga", 0.1667, 0.6667, 0.1711], ["Ga", 0.3333, 1.0, 0.1711], ["Ga", 0.1667, 0.1667, 0.1711], ["Ga", 0.3333, 0.5, 0.1711], ["Ga", 0.5, 0.8333, 0.1711], ["Ga", 0.5, 0.3333, 0.1711], ["Ga", 0.6667, 0.6667, 0.1711], ["Ga", 0.8333, 1.0, 0.1711], ["Ga", 0.6667, 0.1667, 0.1711], ["Ga", 0.8333, 0.5, 0.1711], ["Ga", 0.0, 0.8333, 0.1711], ["Ga", 1.0, 0.3333, 0.1711], ["N", 0.0, 0.5, 0.1851], ["N", 0.1667, 0.8333, 0.1851], ["N", 0.0, 0.0, 0.1851], ["N", 0.1667, 0.3333, 0.1851], ["N", 0.3333, 0.6667, 0.1851], ["N", 0.3333, 0.1667, 0.1851], ["N", 0.5, 0.5, 0.1851], ["N", 0.6667, 0.8333, 0.1851], ["N", 0.5, 0.0, 0.1851], ["N", 0.6667, 0.3333, 0.1851], ["N", 0.8333, 0.6667, 0.1851], ["N", 0.8333, 0.1667, 0.1851], ["Ga", 0.0, 0.5, 0.2281], ["Ga", 0.1667, 0.8333, 0.2281], ["Ga", 0.0, 0.0, 0.2281], ["Ga", 0.1667, 0.3333, 0.2281], ["Ga", 0.3333, 0.6667, 0.2281], ["Ga", 0.3333, 0.1667, 0.2281], ["Ga", 0.5, 0.5, 0.2281], ["Ga", 0.6667, 0.8333, 0.2281], ["Ga", 0.5, 0.0, 0.2281], ["Ga", 0.6667, 0.3333, 0.2281], ["Ga", 0.8333, 0.6667, 0.2281], ["Ga", 0.8333, 0.1667, 0.2281], ["N", 0.1667, 0.6667, 0.2422], ["N", 0.3333, 1.0, 0.2422], ["N", 0.1667, 0.1667, 0.2422], ["N", 0.3333, 0.5, 0.2422], ["N", 0.5, 0.8333, 0.2422], ["N", 0.5, 0.3333, 0.2422], ["N", 0.6667, 0.6667, 0.2422], ["N", 0.8333, 1.0, 0.2422], ["N", 0.6667, 0.1667, 0.2422], ["N", 0.8333, 0.5, 0.2422], ["N", 0.0, 0.8333, 0.2422], ["N", 1.0, 0.3333, 0.2422], ["H", 0.3333, 1.0, 0.2646], ["H", 0.1667, 0.1667, 0.2646], ["H", 0.3333, 0.5, 0.2646], ["H", 0.5, 0.8333, 0.2646], ["H", 0.6667, 0.6667, 0.2646], ["H", 0.6667, 0.1667, 0.2646], ["H", 0.8333, 0.5, 0.2646], ["H", 0.0, 0.8333, 0.2646], ["H", 1.0, 0.3333, 0.2646], ["In", 0.6082, 0.471, 0.6838], ["O", 0.1381, 0.6879, 0.918], ["Al", 0.7846, 0.5869, 0.8835], ["O", 0.8587, 0.4562, 0.8048], ["In", 0.7581, 0.777, 0.8012], ["Al", 0.1825, 0.6618, 0.6768], ["O", 0.1332, 0.7778, 0.7875], ["O", 0.4298, 0.3153, 0.7021], ["O", 0.8871, 0.0203, 0.9084], ["O", 0.2735, 0.6027, 0.7036], ["O", 0.5811, 0.9958, 0.7579], ["O", 0.4519, 0.3168, 0.8094], ["O", 0.6497, 0.1727, 0.7138], ["Al", 0.3372, 0.0095, 0.6733], ["O", 0.6961, 0.3732, 0.6545], ["O", 0.312, 0.1844, 0.7608], ["Al", 0.8476, 0.9932, 0.9445], ["O", 0.0405, 0.0054, 0.7525], ["O", 0.5245, 0.6925, 0.9009], ["Al", 0.5005, 0.8143, 0.7742], ["O", 0.709, 0.6225, 0.9143], ["Al", 0.1651, 0.0262, 0.9473], ["O", 0.3006, 0.4423, 0.9139], ["Al", 0.308, 0.5933, 0.8255], ["O", 0.4888, 0.6398, 0.8451], ["Al", 0.9414, 0.8283, 0.8525], ["O", 0.3691, 0.0225, 0.7116], ["O", 0.8243, 0.658, 0.6559], ["In", 0.6593, 0.444, 0.9396], ["O", 0.7582, 0.7471, 0.8616], ["O", 0.7893, 0.1076, 0.9607], ["O", 0.4461, 0.4122, 0.8642], ["In", 0.8119, 0.3167, 0.8937], ["O", 0.1955, 0.3461, 0.9606], ["O", 0.6649, 0.562, 0.8074], ["O", 0.4797, 0.1413, 0.8624], ["O", 0.1919, 0.8807, 0.9584], ["O", 0.8499, 0.4998, 0.9139], ["O", 0.5287, 0.5252, 0.9588], ["O", 0.4423, 0.4505, 0.6559], ["O", 0.2092, 0.8371, 0.66], ["O", 0.6857, 0.4092, 0.872], ["O", 0.643, 0.2693, 0.7705], ["Al", 0.295, 0.2963, 0.7907], ["Al", 0.3104, 0.3026, 0.934], ["O", 0.4831, 0.9745, 0.9609], ["O", 0.8879, 0.2332, 0.7525], ["Al", 0.4959, 0.4825, 0.8266], ["O", 0.6531, 0.1404, 0.9087], ["O", 0.9632, 0.9585, 0.6549], ["Al", 0.047, 0.0836, 0.8903], ["O", 0.3102, 0.1762, 0.9631], ["In", 0.4945, 0.2433, 0.7364], ["Al", 0.3081, 0.8194, 0.9384], ["Al", 0.8562, 0.5162, 0.6667], ["O", 0.4697, 0.3143, 0.9167], ["Al", 0.873, 0.3258, 0.8229], ["In", 0.5161, 0.1729, 0.8147], ["O", 0.5959, 0.9287, 0.8603], ["Al", 0.4599, 0.9425, 0.7275], ["O", 0.5031, 0.0491, 0.656], ["Al", 0.3971, 0.5301, 0.8815], ["O", 0.3086, 0.8565, 0.8512], ["O", 0.7685, 0.7695, 0.7559], ["O", 0.9502, 0.6801, 0.8664], ["O", 0.6062, 0.4676, 0.7507], ["Al", 0.9287, 0.6403, 0.7238], ["Al", 0.2748, 0.8186, 0.8124], ["In", 0.1433, 0.9711, 0.7892], ["Al", 0.893, 0.8915, 0.7326], ["O", 0.1791, 0.31, 0.7617], ["O", 0.7072, 0.1686, 0.8228], ["Al", 0.7261, 0.4718, 0.7791], ["O", 0.0933, 0.6647, 0.7124], ["O", 0.4936, 0.665, 0.7598], ["Al", 0.2956, 0.2819, 0.6752], ["Al", 0.7132, 0.1711, 0.7501], ["O", 0.6679, 0.7951, 0.6565], ["Al", 0.6413, 0.0767, 0.6813], ["O", 0.3463, 0.9975, 0.8007], ["O", 0.9167, 0.781, 0.7081], ["O", 0.0693, 0.9675, 0.87], ["O", 0.9416, 0.3668, 0.8587], ["O", 0.1051, 0.523, 0.7652], ["In", 0.4788, 0.7012, 0.6838], ["Al", 0.6165, 0.7791, 0.8679], ["In", 0.9756, 0.1295, 0.6786], ["O", 0.1582, 0.1909, 0.7033], ["Al", 0.6069, 0.6252, 0.7434], ["O", 0.0348, 0.4936, 0.9613], ["O", 0.1424, 0.6143, 0.8242], ["Al", 0.4604, 0.9743, 0.874], ["O", 0.6136, 0.6437, 0.7044], ["O", 0.3294, 0.4549, 0.8102], ["O", 0.18, 0.1356, 0.9175], ["O", 0.6648, 0.2826, 0.9623], ["O", 0.8712, 0.6264, 0.9621], ["O", 0.3914, 0.8981, 0.9068], ["Al", 0.6049, 0.6745, 0.9333], ["Al", 0.173, 0.4723, 0.9393], ["Al", 0.0326, 0.1665, 0.8291], ["O", 0.0193, 0.5405, 0.6561], ["O", 0.2459, 0.5348, 0.865], ["O", 0.6968, 0.8262, 0.9565], ["O", 0.158, 0.1496, 0.8096], ["O", 0.9978, 0.9934, 0.9622], ["O", 0.8675, 0.0307, 0.8362], ["Al", 0.0929, 0.3796, 0.8763], ["O", 0.1538, 0.2931, 0.6556], ["Al", 0.0216, 0.5962, 0.7894], ["O", 0.3047, 0.1382, 0.6564], ["Al", 0.6368, 0.1177, 0.9461], ["In", 0.1436, 0.6904, 0.8714], ["Al", 0.7053, 0.0086, 0.8287], ["Al", 0.2112, 0.6384, 0.7362], ["Al", 0.5046, 0.2999, 0.8789], ["O", 0.0942, 0.2297, 0.8658], ["O", 0.3845, 0.7509, 0.8046], ["O", 0.6527, 0.8851, 0.8003], ["O", 0.8031, 0.4991, 0.703], ["Al", 0.0424, 0.3398, 0.7701], ["O", 0.9571, 0.844, 0.8143], ["O", 0.3509, 0.7949, 0.7484], ["Al", 0.8256, 0.815, 0.6764], ["O", 0.893, 0.5939, 0.7611], ["O", 0.3103, 0.6644, 0.9559], ["O", 0.0385, 0.3882, 0.9114], ["Al", 0.9838, 0.5934, 0.9394], ["O", 0.8011, 0.1416, 0.6598], ["O", 0.3241, 0.6763, 0.6531], ["O", 0.005, 0.2941, 0.8085], ["O", 0.5417, 0.9065, 0.6978], ["Al", 0.1692, 0.1726, 0.7404], ["O", 0.8377, 0.9576, 0.7039]]}, "structure_after_r2scan": {"lattice_angstrom": [[9.567, 5.524, 0.0], [-9.567, 5.524, 0.0], [0.0, 0.0, 45.542]], "sites_fractional": [["Ga", 0.0054, 0.5058, 0.6147], ["Ga", 0.1696, 0.8336, 0.6182], ["Ga", 0.9965, 0.996, 0.6161], ["Ga", 0.1638, 0.3318, 0.6156], ["Ga", 0.3342, 0.6702, 0.6141], ["Ga", 0.3282, 0.165, 0.6152], ["Ga", 0.4903, 0.4959, 0.616], ["Ga", 0.6664, 0.8325, 0.6168], ["Ga", 0.4996, 0.0062, 0.616], ["Ga", 0.6657, 0.3367, 0.6154], ["Ga", 0.8294, 0.6687, 0.6149], ["Ga", 0.8261, 0.1648, 0.6177], ["N", 0.1678, 0.671, 0.601], ["N", 0.3309, 0.9995, 0.602], ["N", 0.1619, 0.1635, 0.6013], ["N", 0.3279, 0.4997, 0.6011], ["N", 0.5035, 0.8401, 0.6024], ["N", 0.4965, 0.3316, 0.6019], ["N", 0.6602, 0.6626, 0.6017], ["N", 0.8309, 0.0015, 0.6023], ["N", 0.6667, 0.1705, 0.6019], ["N", 0.8361, 0.5038, 0.6016], ["N", 0.0021, 0.8319, 0.6026], ["N", 0.9952, 0.3324, 0.6034], ["Ga", 0.1668, 0.668, 0.5587], ["Ga", 0.3327, 0.9995, 0.5593], ["Ga", 0.1659, 0.1659, 0.559], ["Ga", 0.3327, 0.4997, 0.5588], ["Ga", 0.5014, 0.835, 0.5594], ["Ga", 0.4996, 0.3331, 0.5592], ["Ga", 0.6655, 0.666, 0.5591], ["Ga", 0.8329, 0.0004, 0.5596], ["Ga", 0.6671, 0.1672, 0.5592], ["Ga", 0.8338, 0.5007, 0.559], ["Ga", 0.0012, 0.8334, 0.5595], ["Ga", 0.999, 0.3326, 0.5597], ["N", 0.0, 0.5, 0.545], ["N", 0.1667, 0.8333, 0.545], ["N", 0.0, 0.0, 0.545], ["N", 0.1667, 0.3333, 0.545], ["N", 0.3333, 0.6667, 0.545], ["N", 0.3333, 0.1667, 0.545], ["N", 0.5, 0.5, 0.545], ["N", 0.6667, 0.8333, 0.545], ["N", 0.5, 0.0, 0.545], ["N", 0.6667, 0.3333, 0.545], ["N", 0.8333, 0.6667, 0.545], ["N", 0.8333, 0.1667, 0.545], ["Ga", 0.0, 0.5, 0.502], ["Ga", 0.1667, 0.8333, 0.502], ["Ga", 0.0, 0.0, 0.502], ["Ga", 0.1667, 0.3333, 0.502], ["Ga", 0.3333, 0.6667, 0.502], ["Ga", 0.3333, 0.1667, 0.502], ["Ga", 0.5, 0.5, 0.502], ["Ga", 0.6667, 0.8333, 0.502], ["Ga", 0.5, 0.0, 0.502], ["Ga", 0.6667, 0.3333, 0.502], ["Ga", 0.8333, 0.6667, 0.502], ["Ga", 0.8333, 0.1667, 0.502], ["N", 0.1667, 0.6667, 0.488], ["N", 0.3333, 1.0, 0.488], ["N", 0.1667, 0.1667, 0.488], ["N", 0.3333, 0.5, 0.488], ["N", 0.5, 0.8333, 0.488], ["N", 0.5, 0.3333, 0.488], ["N", 0.6667, 0.6667, 0.488], ["N", 0.8333, 1.0, 0.488], ["N", 0.6667, 0.1667, 0.488], ["N", 0.8333, 0.5, 0.488], ["N", 0.0, 0.8333, 0.488], ["N", 1.0, 0.3333, 0.488], ["Ga", 0.1667, 0.6667, 0.445], ["Ga", 0.3333, 1.0, 0.445], ["Ga", 0.1667, 0.1667, 0.445], ["Ga", 0.3333, 0.5, 0.445], ["Ga", 0.5, 0.8333, 0.445], ["Ga", 0.5, 0.3333, 0.445], ["Ga", 0.6667, 0.6667, 0.445], ["Ga", 0.8333, 1.0, 0.445], ["Ga", 0.6667, 0.1667, 0.445], ["Ga", 0.8333, 0.5, 0.445], ["Ga", 0.0, 0.8333, 0.445], ["Ga", 1.0, 0.3333, 0.445], ["N", 0.0, 0.5, 0.4309], ["N", 0.1667, 0.8333, 0.4309], ["N", 0.0, 0.0, 0.4309], ["N", 0.1667, 0.3333, 0.4309], ["N", 0.3333, 0.6667, 0.4309], ["N", 0.3333, 0.1667, 0.4309], ["N", 0.5, 0.5, 0.4309], ["N", 0.6667, 0.8333, 0.4309], ["N", 0.5, 0.0, 0.4309], ["N", 0.6667, 0.3333, 0.4309], ["N", 0.8333, 0.6667, 0.4309], ["N", 0.8333, 0.1667, 0.4309], ["Ga", 0.0, 0.5, 0.388], ["Ga", 0.1667, 0.8333, 0.388], ["Ga", 0.0, 0.0, 0.388], ["Ga", 0.1667, 0.3333, 0.388], ["Ga", 0.3333, 0.6667, 0.388], ["Ga", 0.3333, 0.1667, 0.388], ["Ga", 0.5, 0.5, 0.388], ["Ga", 0.6667, 0.8333, 0.388], ["Ga", 0.5, 0.0, 0.388], ["Ga", 0.6667, 0.3333, 0.388], ["Ga", 0.8333, 0.6667, 0.388], ["Ga", 0.8333, 0.1667, 0.388], ["N", 0.1667, 0.6667, 0.3739], ["N", 0.3333, 1.0, 0.3739], ["N", 0.1667, 0.1667, 0.3739], ["N", 0.3333, 0.5, 0.3739], ["N", 0.5, 0.8333, 0.3739], ["N", 0.5, 0.3333, 0.3739], ["N", 0.6667, 0.6667, 0.3739], ["N", 0.8333, 1.0, 0.3739], ["N", 0.6667, 0.1667, 0.3739], ["N", 0.8333, 0.5, 0.3739], ["N", 0.0, 0.8333, 0.3739], ["N", 1.0, 0.3333, 0.3739], ["H", 0.3333, 1.0, 0.3515], ["H", 0.1667, 0.1667, 0.3515], ["H", 0.3333, 0.5, 0.3515], ["H", 0.5, 0.8333, 0.3515], ["H", 0.6667, 0.6667, 0.3515], ["H", 0.6667, 0.1667, 0.3515], ["H", 0.8333, 0.5, 0.3515], ["H", 0.0, 0.8333, 0.3515], ["H", 1.0, 0.3333, 0.3515], ["Ga", 0.0034, 0.4977, 0.0008], ["Ga", 0.1699, 0.8411, 0.9994], ["Ga", 0.0001, 0.9994, 0.0027], ["Ga", 0.1702, 0.3316, 1.0], ["Ga", 0.331, 0.6666, 0.9967], ["Ga", 0.3367, 0.1718, 0.0016], ["Ga", 0.5044, 0.5072, 0.9991], ["Ga", 0.6701, 0.8306, 0.9981], ["Ga", 0.4952, 0.9928, 0.0011], ["Ga", 0.6679, 0.3255, 0.0023], ["Ga", 0.8411, 0.6622, 0.9998], ["Ga", 0.8301, 0.162, 0.0007], ["N", 0.1693, 0.6724, 0.0133], ["N", 0.3349, 0.0033, 0.0149], ["N", 0.1666, 0.1666, 0.0156], ["N", 0.3363, 0.5041, 0.0133], ["N", 0.5013, 0.8267, 0.0127], ["N", 0.5048, 0.3394, 0.0136], ["N", 0.675, 0.6684, 0.0132], ["N", 0.8315, 0.9963, 0.0143], ["N", 0.6639, 0.1583, 0.0155], ["N", 0.835, 0.4931, 0.015], ["N", 0.002, 0.8326, 0.0143], ["N", 0.0001, 0.3281, 0.0137], ["Ga", 0.1678, 0.6682, 0.0564], ["Ga", 0.3333, 0.0002, 0.0573], ["Ga", 0.1666, 0.1673, 0.0577], ["Ga", 0.334, 0.5014, 0.0563], ["Ga", 0.5, 0.8314, 0.0562], ["Ga", 0.5007, 0.3349, 0.0569], ["Ga", 0.668, 0.6673, 0.0564], ["Ga", 0.8323, 0.9991, 0.0571], ["Ga", 0.6663, 0.1653, 0.0577], ["Ga", 0.8339, 0.4994, 0.0573], ["Ga", 0.0005, 0.8327, 0.0571], ["Ga", 0.0001, 0.3324, 0.0568], ["N", 0.0, 0.5, 0.0711], ["N", 0.1667, 0.8333, 0.0711], ["N", 0.0, 0.0, 0.0711], ["N", 0.1667, 0.3333, 0.0711], ["N", 0.3333, 0.6667, 0.0711], ["N", 0.3333, 0.1667, 0.0711], ["N", 0.5, 0.5, 0.0711], ["N", 0.6667, 0.8333, 0.0711], ["N", 0.5, 0.0, 0.0711], ["N", 0.6667, 0.3333, 0.0711], ["N", 0.8333, 0.6667, 0.0711], ["N", 0.8333, 0.1667, 0.0711], ["Ga", 0.0, 0.5, 0.1141], ["Ga", 0.1667, 0.8333, 0.1141], ["Ga", 0.0, 0.0, 0.1141], ["Ga", 0.1667, 0.3333, 0.1141], ["Ga", 0.3333, 0.6667, 0.1141], ["Ga", 0.3333, 0.1667, 0.1141], ["Ga", 0.5, 0.5, 0.1141], ["Ga", 0.6667, 0.8333, 0.1141], ["Ga", 0.5, 0.0, 0.1141], ["Ga", 0.6667, 0.3333, 0.1141], ["Ga", 0.8333, 0.6667, 0.1141], ["Ga", 0.8333, 0.1667, 0.1141], ["N", 0.1667, 0.6667, 0.1281], ["N", 0.3333, 1.0, 0.1281], ["N", 0.1667, 0.1667, 0.1281], ["N", 0.3333, 0.5, 0.1281], ["N", 0.5, 0.8333, 0.1281], ["N", 0.5, 0.3333, 0.1281], ["N", 0.6667, 0.6667, 0.1281], ["N", 0.8333, 1.0, 0.1281], ["N", 0.6667, 0.1667, 0.1281], ["N", 0.8333, 0.5, 0.1281], ["N", 0.0, 0.8333, 0.1281], ["N", 1.0, 0.3333, 0.1281], ["Ga", 0.1667, 0.6667, 0.1711], ["Ga", 0.3333, 1.0, 0.1711], ["Ga", 0.1667, 0.1667, 0.1711], ["Ga", 0.3333, 0.5, 0.1711], ["Ga", 0.5, 0.8333, 0.1711], ["Ga", 0.5, 0.3333, 0.1711], ["Ga", 0.6667, 0.6667, 0.1711], ["Ga", 0.8333, 1.0, 0.1711], ["Ga", 0.6667, 0.1667, 0.1711], ["Ga", 0.8333, 0.5, 0.1711], ["Ga", 0.0, 0.8333, 0.1711], ["Ga", 1.0, 0.3333, 0.1711], ["N", 0.0, 0.5, 0.1851], ["N", 0.1667, 0.8333, 0.1851], ["N", 0.0, 0.0, 0.1851], ["N", 0.1667, 0.3333, 0.1851], ["N", 0.3333, 0.6667, 0.1851], ["N", 0.3333, 0.1667, 0.1851], ["N", 0.5, 0.5, 0.1851], ["N", 0.6667, 0.8333, 0.1851], ["N", 0.5, 0.0, 0.1851], ["N", 0.6667, 0.3333, 0.1851], ["N", 0.8333, 0.6667, 0.1851], ["N", 0.8333, 0.1667, 0.1851], ["Ga", 0.0, 0.5, 0.2281], ["Ga", 0.1667, 0.8333, 0.2281], ["Ga", 0.0, 0.0, 0.2281], ["Ga", 0.1667, 0.3333, 0.2281], ["Ga", 0.3333, 0.6667, 0.2281], ["Ga", 0.3333, 0.1667, 0.2281], ["Ga", 0.5, 0.5, 0.2281], ["Ga", 0.6667, 0.8333, 0.2281], ["Ga", 0.5, 0.0, 0.2281], ["Ga", 0.6667, 0.3333, 0.2281], ["Ga", 0.8333, 0.6667, 0.2281], ["Ga", 0.8333, 0.1667, 0.2281], ["N", 0.1667, 0.6667, 0.2422], ["N", 0.3333, 1.0, 0.2422], ["N", 0.1667, 0.1667, 0.2422], ["N", 0.3333, 0.5, 0.2422], ["N", 0.5, 0.8333, 0.2422], ["N", 0.5, 0.3333, 0.2422], ["N", 0.6667, 0.6667, 0.2422], ["N", 0.8333, 1.0, 0.2422], ["N", 0.6667, 0.1667, 0.2422], ["N", 0.8333, 0.5, 0.2422], ["N", 0.0, 0.8333, 0.2422], ["N", 1.0, 0.3333, 0.2422], ["H", 0.3333, 1.0, 0.2646], ["H", 0.1667, 0.1667, 0.2646], ["H", 0.3333, 0.5, 0.2646], ["H", 0.5, 0.8333, 0.2646], ["H", 0.6667, 0.6667, 0.2646], ["H", 0.6667, 0.1667, 0.2646], ["H", 0.8333, 0.5, 0.2646], ["H", 0.0, 0.8333, 0.2646], ["H", 1.0, 0.3333, 0.2646], ["In", 0.6128, 0.4872, 0.6835], ["O", 0.1329, 0.6925, 0.9171], ["Al", 0.7892, 0.5739, 0.8852], ["O", 0.8591, 0.475, 0.8052], ["In", 0.7586, 0.7979, 0.8034], ["Al", 0.1846, 0.6712, 0.6767], ["O", 0.1326, 0.7923, 0.7874], ["O", 0.4342, 0.3314, 0.7017], ["O", 0.8854, 0.0398, 0.9081], ["O", 0.2769, 0.6157, 0.7039], ["O", 0.5795, 0.0152, 0.7577], ["O", 0.4525, 0.3335, 0.8092], ["O", 0.6513, 0.1904, 0.7134], ["Al", 0.3375, 0.0191, 0.673], ["O", 0.6976, 0.3784, 0.6546], ["O", 0.3169, 0.2045, 0.7606], ["Al", 0.8465, 0.0025, 0.944], ["O", 0.0465, 0.0206, 0.7523], ["O", 0.5272, 0.7067, 0.9005], ["Al", 0.5002, 0.8319, 0.7735], ["O", 0.7085, 0.6261, 0.9119], ["Al", 0.1634, 0.0343, 0.9465], ["O", 0.3014, 0.4538, 0.9134], ["Al", 0.3064, 0.6076, 0.8251], ["O", 0.4814, 0.6532, 0.8451], ["Al", 0.9338, 0.8391, 0.8531], ["O", 0.3688, 0.0373, 0.711], ["O", 0.8204, 0.6616, 0.6563], ["In", 0.655, 0.4475, 0.9394], ["O", 0.7539, 0.7856, 0.8564], ["O", 0.7855, 0.113, 0.9607], ["O", 0.4505, 0.4292, 0.864], ["In", 0.8162, 0.3107, 0.895], ["O", 0.1983, 0.3555, 0.9604], ["O", 0.6641, 0.5793, 0.807], ["O", 0.4677, 0.1495, 0.8617], ["O", 0.1879, 0.8864, 0.9579], ["O", 0.8485, 0.4972, 0.9142], ["O", 0.532, 0.5358, 0.9582], ["O", 0.4453, 0.4601, 0.6554], ["O", 0.2116, 0.8456, 0.6596], ["O", 0.6833, 0.4056, 0.8717], ["O", 0.6457, 0.2893, 0.7703], ["Al", 0.2963, 0.3127, 0.7903], ["Al", 0.3087, 0.3115, 0.9334], ["O", 0.4794, 0.9779, 0.9609], ["O", 0.8876, 0.2503, 0.7523], ["Al", 0.4963, 0.4987, 0.8262], ["O", 0.6462, 0.1444, 0.9089], ["O", 0.96, 0.9641, 0.6554], ["Al", 0.0443, 0.0961, 0.89], ["O", 0.309, 0.1823, 0.9625], ["In", 0.4986, 0.2638, 0.7365], ["Al", 0.3024, 0.8249, 0.9375], ["Al", 0.857, 0.5212, 0.6671], ["O", 0.4667, 0.3229, 0.9161], ["Al", 0.8741, 0.3454, 0.8234], ["In", 0.5165, 0.1902, 0.8142], ["O", 0.5879, 0.946, 0.8592], ["Al", 0.4589, 0.9593, 0.7273], ["O", 0.5035, 0.0594, 0.6555], ["Al", 0.398, 0.5447, 0.8811], ["O", 0.3009, 0.8654, 0.8509], ["O", 0.7738, 0.7886, 0.7575], ["O", 0.9398, 0.6875, 0.8662], ["O", 0.6101, 0.4885, 0.7503], ["Al", 0.9307, 0.6514, 0.7236], ["Al", 0.2744, 0.8332, 0.8118], ["In", 0.1428, 0.9859, 0.79], ["Al", 0.8974, 0.9048, 0.7333], ["O", 0.1783, 0.3243, 0.7613], ["O", 0.7072, 0.1893, 0.8228], ["Al", 0.7278, 0.4914, 0.7792], ["O", 0.0944, 0.6752, 0.7118], ["O", 0.4973, 0.6892, 0.7565], ["Al", 0.2985, 0.2926, 0.675], ["Al", 0.7134, 0.1895, 0.7499], ["O", 0.6671, 0.8058, 0.6564], ["Al", 0.6429, 0.0929, 0.6812], ["O", 0.3471, 0.0126, 0.8007], ["O", 0.9179, 0.7921, 0.7087], ["O", 0.0613, 0.9709, 0.8724], ["O", 0.9441, 0.3847, 0.8594], ["O", 0.1058, 0.5384, 0.7647], ["In", 0.4827, 0.7178, 0.685], ["Al", 0.6082, 0.7973, 0.8667], ["In", 0.9775, 0.1384, 0.6787], ["O", 0.1619, 0.2044, 0.7031], ["Al", 0.6154, 0.648, 0.7433], ["O", 0.0334, 0.4991, 0.9611], ["O", 0.1403, 0.6249, 0.8238], ["Al", 0.4499, 0.985, 0.8733], ["O", 0.6289, 0.6669, 0.7037], ["O", 0.3302, 0.4711, 0.8095], ["O", 0.1768, 0.1468, 0.9173], ["O", 0.6598, 0.2862, 0.9623], ["O", 0.8657, 0.629, 0.9614], ["O", 0.385, 0.9099, 0.9065], ["Al", 0.6098, 0.6833, 0.9318], ["Al", 0.1739, 0.4803, 0.9391], ["Al", 0.0333, 0.1869, 0.8281], ["O", 0.0207, 0.5482, 0.656], ["O", 0.2439, 0.5483, 0.8654], ["O", 0.6995, 0.8331, 0.9557], ["O", 0.1584, 0.1673, 0.8093], ["O", 0.9963, 0.001, 0.9616], ["O", 0.8669, 0.0581, 0.8349], ["Al", 0.0951, 0.3918, 0.8764], ["O", 0.1554, 0.3001, 0.655], ["Al", 0.0218, 0.611, 0.789], ["O", 0.3057, 0.1475, 0.6561], ["Al", 0.6317, 0.1216, 0.9462], ["In", 0.1355, 0.6962, 0.87], ["Al", 0.7022, 0.0278, 0.828], ["Al", 0.2135, 0.6534, 0.736], ["Al", 0.5015, 0.3094, 0.8783], ["O", 0.0951, 0.2421, 0.8652], ["O", 0.3822, 0.7635, 0.8037], ["O", 0.6492, 0.9029, 0.7999], ["O", 0.805, 0.5091, 0.7032], ["Al", 0.0427, 0.3557, 0.7697], ["O", 0.9604, 0.8622, 0.8152], ["O", 0.3489, 0.8122, 0.7481], ["Al", 0.8198, 0.8221, 0.6778], ["O", 0.8949, 0.6079, 0.7609], ["O", 0.306, 0.671, 0.9555], ["O", 0.0375, 0.39, 0.9118], ["Al", 0.9817, 0.5979, 0.9393], ["O", 0.8017, 0.1502, 0.6596], ["O", 0.3267, 0.6849, 0.6532], ["O", 0.0074, 0.3162, 0.8083], ["O", 0.5429, 0.9232, 0.698], ["Al", 0.1728, 0.1883, 0.7403], ["O", 0.8394, 0.9687, 0.7045]]}, "definitions": "The barrier for holes is the channel's valence edge less the insulator's, and that for electrons is the insulator's conduction edge less the channel's. By our own rule, the glass's valence edge passes over one filled level for every 20 anions, which in oxides usually puts it 0.2 to 0.7 eV under the highest, and with nitrogen can put it further. Its conduction edge passes over up to as many empty levels that are spread over fewer than ten atoms.", "run_times": ["r²SCAN and HSE06 on the channel's crystal (4 atoms): 11 s on 16 vCPUs (Intel Xeon).", "melt, quench and vibrations of the glass with PET-MAD, 6 runs (125 atoms): 2,620 to 3,454 s each on 4 vCPUs (AMD EPYC).", "r²SCAN relaxation of the glass in the DFT code, 6 runs (125 atoms): 129 to 639 s each on 16 vCPUs (AMD EPYC, Intel Xeon).", "levels of the glass in the DFT code, once with HSE06 and twice with dielectric-dependent PBE0, 6 runs (125 atoms): 150 to 293 s each on 16 vCPUs (AMD EPYC, Intel Xeon).", "melt and quench of the insulator on the channel with PET-MAD, 10 runs (302 atoms): 813 to 5,511 s each on 16 vCPUs (AMD EPYC, Intel Xeon).", "r²SCAN relaxation of the stack in the DFT code, 10 runs (392 atoms): 219 to 1,304 s each on 16 vCPUs (AMD EPYC, Intel Xeon)."]}